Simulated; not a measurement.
{"formula": "LaYTe3", "space_group": "Cmcm", "property": "lattice thermal conductivity", "of": {"temperature_K": 600}, "method": {"name": "the phonons' Boltzmann equation with three-phonon, four-phonon and isotope scattering, and wave-like tunnelling between branches, on forces from r²SCAN+rVV10", "program": "The DFT code, phono3py 4.13 and FourPhonon 1.3, with our own scripts for the force constants", "known_error": "In our test of r²SCAN near 300 K on 7 crystals with such strongly damped phonons, it was typically a factor of 1.4 from the measured value, and mostly too low."}, "notes": ["The crystal is taken as perfectly ordered, and any mixing of its elements on one kind of site, as in a solid solution, would usually lower the conductivity, and greatly if their masses differ widely.", "The conductivity is a mean over directions, for the perfect lattice as it is at 0 K, whether or not that survives to this temperature.", "The force constants were fitted to the forces in 128 randomly displaced supercells, with Born charges found by perturbation theory with r²SCAN.", "The strongest bonds set the cubic forces' share, which says little of a loosely held atom.", "The carriers' medians are weighted by the heat that each mode carries, and that of the free path needn't be the product of the other two. These medians follow whichever modes still carry the heat, so more scattering can raise them.", "Branches are counted from the lowest at each wavevector.", "The phonons' mesh has 1,050 wavevectors, and a listed mode's share of the heat is that of all its equivalent wavevectors together. The modes nearest Γ also stand for the longer waves that the mesh misses, so their shares, and those of the lowest frequencies, depend on the mesh. The four-phonon rates are sampled at random, so the lifetime and share of a mode that is scattered mostly that way can be far off.", "Tunnelling between branches is in the conductivity, and is left out of the shares of the heat and of the medians.", "An element's sites are numbered in the order in which the structure lists them.", "Wavevectors q are in the reciprocal axes of the conventional cell. After ≡ comes the shortest equivalent one.", "The values leave out spin–orbit coupling.", "The remaining notes are on the crystal's structure and ground state.", "With spin–orbit coupling a gap in r²SCAN+rVV10 is usually too narrow, so it needn't be nearer the real one than the gap without."], "caution": "Some of these results are doubtful; see the notes after them.", "structure": {"cell": {"a": 4.362, "b": 14.216, "c": 10.85}, "sites": [["La", "4c", 0, 0.25, 0.25], ["Y", "4a", 0, 0, 0], ["Te", "4c", 0, 0.9134, 0.25], ["Te", "8f", 0, 0.3549, 0.562]], "relaxed_in": "r²SCAN+rVV10", "starting_structure": "a calculated one from the Alexandria database"}, "values": {"conductivity_W_per_m_K": 0.73, "conductivity_by_axis_W_per_m_K": {"a": 0.96, "b": 0.55, "c": 0.69}, "isotopically_pure_conductivity_W_per_m_K": 0.73, "conductivity_in_100_nm_grains_W_per_m_K": 0.64, "conductivity_by_axis_within_one_100_nm_grain_W_per_m_K": {"a": 0.82, "b": 0.45, "c": 0.65}, "frequency_below_which_heat_is_carried_in_100_nm_grains_cm-1": {"50%": 60, "90%": 141}, "percent_of_heat_by_the_lowest_three_branches_in_100_nm_grains": 39, "lattice_thermal_diffusivity_mm2_per_s": 0.6, "isochoric_heat_capacity_MJ_per_m3_K": 1.22, "heat_carriers": {"median_free_path_nm": 2.8, "median_speed_km_per_s": 1.6, "median_lifetime_ps": 2.1, "percent_of_heat_capacity_that_carries_half_the_heat": 3.6}, "frequency_below_which_heat_is_carried_cm-1": {"50%": 48, "90%": 136}, "percent_of_heat_by_frequency_cm-1": {"0 to 20": 19, "20 to 40": 26, "40 to 60": 13, "60 to 80": 9, "80 to 100": 11, "100 to 120": 8, "120 to 140": 5, "140 to 160": 5, "over 160": 4}, "percent_of_heat_by_branch": {"1": 9, "2": 20, "3": 19, "4": 4, "5": 3, "6": 2, "7 to 30": 43}, "modes_that_carry_the_most_heat": [{"branch": 3, "at": "q = (1/15, 0, 0)", "equivalent_wavevectors": 2, "frequency_cm-1": 20, "speed_km_per_s": 3.9, "lifetime_ps": 35, "percent_of_heat": 4.7}, {"branch": 2, "at": "q = (1/15, 1/5, 0)", "equivalent_wavevectors": 4, "frequency_cm-1": 14, "speed_km_per_s": 1.9, "lifetime_ps": 84, "percent_of_heat": 4.3}, {"branch": 3, "at": "q = (0, 1/5, 0)", "equivalent_wavevectors": 2, "frequency_cm-1": 16, "speed_km_per_s": 3.4, "lifetime_ps": 45, "percent_of_heat": 4.2}, {"branch": 3, "at": "q = (1/15, 1/5, 0)", "equivalent_wavevectors": 4, "frequency_cm-1": 27, "speed_km_per_s": 3.8, "lifetime_ps": 10, "percent_of_heat": 2.0}, {"branch": 3, "at": "q = (1/15, 0, 1/7)", "equivalent_wavevectors": 4, "frequency_cm-1": 25, "speed_km_per_s": 3.7, "lifetime_ps": 7.8, "percent_of_heat": 1.5}, {"branch": 2, "at": "q = (0, 0, 1/7)", "equivalent_wavevectors": 2, "frequency_cm-1": 9, "speed_km_per_s": 2.0, "lifetime_ps": 48, "percent_of_heat": 1.4}, {"branch": 2, "at": "q = (0, 1/5, 0)", "equivalent_wavevectors": 2, "frequency_cm-1": 11, "speed_km_per_s": 2.3, "lifetime_ps": 24, "percent_of_heat": 1.0}, {"branch": 2, "at": "q = (1/15, 0, 0)", "equivalent_wavevectors": 2, "frequency_cm-1": 12, "speed_km_per_s": 2.4, "lifetime_ps": 20, "percent_of_heat": 1.0}], "heat_capacity_weighted_anharmonic_linewidth_percent_of_frequency": 5.1, "cubic_forces_at_classical_thermal_displacements_percent_of_harmonic": 26, "four_phonon_percent_of_heat_carrying_phonons_scattering": 23, "tunnelling_percent_of_conductivity": 24}, "ground_state": {"method": "r²SCAN+rVV10", "program": "dft", "energy_above_hull_meV_per_atom": 5, "magnetic_order": "none"}, "notes_on_the_results": {"notes": ["The conductivity would be 31% higher without four-phonon scattering, and 1% lower in the relaxation-time approximation.", "Our own correction for the longest sound waves, which phono3py's mesh samples poorly, gives 8% of the conductivity.", "The grains' walls are taken to scatter every phonon. The conductivity in grains includes 0.18 W/(m K) of tunnelling, which was calculated again with the walls' scattering added to the modes' widths. The values by axis within one grain include tunnelling.", "Tunnelling isn't calculated again for the mean values without four-phonon scattering and with one isotope of each element, but is held at 0.18 W/(m K).", "By the fitted force constants, the lowest optical mode at Γ is 45 cm⁻¹, with 70% of its kinetic energy on Te (68% on Te2), 15% on La and 15% on Y; and the lowest mode of the waves that double the cell, at the zone-boundary point q = (1, 0, 0) ≡ (0, 1, 0), is 20 cm⁻¹, moving the atoms mostly along c, with 61% of its kinetic energy on Te (46% on Te2 and 15% on Te1), 21% on La and 19% on Y. Under 40 cm⁻¹ the fit can be off by tens of cm⁻¹, and can hide a weak instability. A mode can be low because its atoms are heavy, so these shares needn't show which atom is held most loosely.", "At 600 K its phonons are strongly damped. Heat then also shifts their frequencies, which is left out, and can change the value by a third or more.", "A separate calculation of its harmonic spectrum, by frozen waves, found no imaginary mode at its own wavevectors.", "The remaining notes are on the crystal's structure and ground state.", "In r²SCAN+rVV10, a gap as narrow as this crystal's is often half the real one, or less."]}, "run_times": {"this_property": ["Drawing of randomly displaced supercells: 1 s on 4 vCPUs (AMD EPYC).", "r²SCAN+rVV10 single point, 132 runs: from 19 s (30 atoms, 24 k-points) to 1.7 min (50 atoms, 40 k-points) on 16 vCPUs, summing to 90 min.", "r²SCAN DFPT permittivity and Born charges with their ground state (10 atoms, 108 k-points, further k-points of its own for the field's response): 87 s on 16 vCPUs (AMD EPYC).", "phono3py and FourPhonon, phonon Boltzmann transport with three-phonon scattering and randomly sampled four-phonon processes, after a fit of force constants to given forces (10 atoms, 1,050 three-phonon q-points): 5.5 min on 16 vCPUs (AMD EPYC).", "Together these used 26 vCPU-hours."]}}